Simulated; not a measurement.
{"formula": "Ba3ThSe7", "space_group": "Imm2", "property": "the gap and the moments in a hybrid functional", "method": {"name": "a hybrid functional, starting from the crystal as relaxed in r²SCAN+rVV10", "program": "dft", "settings": {"hybrid": "r2SCAN0"}, "run_in": "r²SCAN0", "as_run": ["The DFT code calculated the crystal as relaxed in r²SCAN+rVV10, with no atom moved, in r²SCAN0, which has 25% exact exchange at every range, with the rest of exchange and correlation from r²SCAN."], "in_general": "Bands and any moments are made self-consistent in the hybrid from the ground state's magnetic order, with atoms held and without spin–orbit coupling. The less a crystal screens, the more exact exchange it needs. In our tests against 125 nonmagnetic solids' measured gaps, HSE06 was mostly nearer where PBE0 gave under 5 eV, which averaged 0.5 too wide. PBE0 was nearer above. Beyond 6.5 eV both fell short. The DFT code gives the levels and the moments, and our own scripts find the band edges among them."}, "notes": ["The DFT code calculated the crystal as relaxed in r²SCAN+rVV10, with no atom moved, in r²SCAN0, which has 25% exact exchange at every range, with the rest of exchange and correlation from r²SCAN."], "structure": {"cell": {"a": 5.825, "b": 12.484, "c": 9.534}, "sites": [["Ba", "2a", 0, 0, 0], ["Ba", "4d", 0, 0.2605, 0.2917], ["Th", "2b", 0, 0.5, 0.9072], ["Se", "2a", 0, 0, 0.3493], ["Se", "4c", 0.2955, 0, 0.699], ["Se", "4d", 0, 0.2664, 0.9479], ["Se", "4d", 0, 0.4046, 0.6113]], "relaxed_in": "r²SCAN+rVV10", "starting_structure": "a calculated one from the Materials Project"}, "values": {"band_gap_by_r²SCAN0_in_eV": 2.62}, "notes_on_the_results": {"notes": ["Band gap (r²SCAN0): 2.62 eV, indirect, from a point near k = (0.51, 0, 0) to the zone-boundary point k = (0.5, 0.5, 0). At their nearest, the two edges' k-points lie 0.25 Å⁻¹ apart. The least direct gap is 2.64 eV, at a point near k = (0.51, 0, 0). r²SCAN+rVV10's own gap is 1.18 eV, and its least direct gap is 1.19 eV. Here k is in the reciprocal axes of the conventional cell."]}, "run_times": {"this_calculation": ["r²SCAN0 single point with band energies (11 atoms, 45 k-points, bands at 8 k-points): 61 s on 16 vCPUs (AMD EPYC)."]}}